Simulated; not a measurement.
{"layers_of": "SiH", "formula": "SiH", "series": "Only the coverage changes.", "face": "Co(0001)", "about": "Part of a network of reactions for the thermal atomic layer deposition of Co on itself. The slab was cut from the crystal at rev-vdW-DF2's lattice (a = 2.478, c = 4.003 Å), and is 6.0 Å thick, with its lowest 50% of atoms held. It's a magnet in rev-vdW-DF2, with up to 1.7 μB on an atom, and the learned potentials that proposed its structures take no spin. In rev-vdW-DF2's tests of this slab with Cl, CO and an adatom, a finer k-mesh than the energies' moved an energy of adsorption by up to 0.02 eV (1.2%), a wider cell (where the site was the same) by 0.01 eV (0.7%), and more held layers by 0.02 eV (0.9%), where the percentages are of those energies' mean size. r²SCAN+rVV10 makes the clean slab a stronger magnet than rev-vdW-DF2 does (1.80 μB an atom against 1.67), and can stand apart on it: counted from CH₄ and H₂, it puts a C atom 0.67 eV higher, against at most 0.13 on the pure metals without spin.", "method": "Plane-wave PAW DFT in our DFT code. rev-vdW-DF2 made the structures and vibrations, from starts that learned potentials proposed, and r²SCAN+rVV10, optB88-vdW and RPBE are single points on those structures. optB88-vdW is close kin to rev-vdW-DF2, so their agreement shows little. RPBE has no dispersion, so it binds large fragments too weakly, to the slab and to each other. A star marks what is adsorbed. Energies are electronic, with no zero-point energy unless they say so. PET-MAD ran with D3 dispersion. The slab is Co64, with its lowest 32 atoms held, in a cell of 0.85 nm² by 22.5 Å, with a dipole correction. Its k-mesh is 2×2 shifted for structures and 3×3 shifted for energies, which are extrapolated from a Gaussian smearing of 0.2 eV. Each energy had a search for lower electronic states. rev-vdW-DF2's also tested for a magnet, and the other methods have spin only where it found one. Each layer is the lowest that was found with every copy whole and touching the slab, and with no atom of the slab over about 1.8 Å from its site. It has to repeat with the cell, so an order that doesn't fit is missed. Copies may not come within bonding distance, of about 1.25 single bonds, except by metal, Si or B atoms, or as bare P. Nothing here tests a layer against breaking up, or against a compound of the film.", "known_errors": ["Against 9 binding energies of H, O and small molecules on Ru, Rh and Ir, derived from measurements, the mean absolute error was 0.33 eV (29% of the mean size) in rev-vdW-DF2, 0.49 (43%) in r²SCAN+rVV10, 0.33 (29%) in optB88-vdW and 0.29 (25%) in RPBE. In rev-vdW-DF2, all of them were too strong. RPBE's error is mostly that of NH₃ and two alkanes, which it binds too weakly or not at all. In rev-vdW-DF2, 7 differences between them of over 0.2 eV (0.61 on average) were 25% off, and 100% had the right sign. So rev-vdW-DF2 missed our pass mark (0.2 eV and 25%, with differences under 50% off and 85% right in sign). Trends between faces are barely tested. No measured case had a halogen, a precursor or a large ligand, or was on Mo or a compound.", "Against the 7 densest layers seen in vacuum on Ru and Rh, the mean absolute error was 0.10 of a layer (17% of the mean size) in rev-vdW-DF2, 0.14 (23%) in r²SCAN+rVV10, 0.10 (17%) in optB88-vdW and 0.08 (14%) in RPBE. Ours end where one more molecule binds by under 30 kT, partly at assumed temperatures, and Cl's and Br's were 56% and 31% too dense in rev-vdW-DF2, though slow sticking may limit the measured ones. Against 2 measured falls of binding with coverage on Ru, the mean absolute error was 0.18 eV (41% of the mean size) in rev-vdW-DF2, 0.15 (34%) in r²SCAN+rVV10, 0.18 (40%) in optB88-vdW and 0.07 (16%) in RPBE. So rev-vdW-DF2 met our pass mark (20% in the layers, and 0.2 eV and 50% in the falls). No measured case was of a large ligand, or on Mo or a compound.", "For 42 random fragments and faces, a search twice as long from another seed differed by 0.010 eV a copy on average over 216 counts (4% of their mean change with coverage), and 0.24 at worst, where no atom of the slab had moved by over 0.8 Å. Where one had, it was 0.037 eV a copy on average over 69 counts (11% of their mean change with coverage), and 0.23 at worst.", "In 54 random cases with no spin in the narrower cells, VASP's r²SCAN+rVV10 gave the changes in a copy's mean energy with coverage within 0.011 eV of this program's on average (2.4% of their mean size), and 0.05 eV at worst."], "search": "At each count the learned potential PET-MAD began 64 to 96 relaxations, of ordered and random arrangements and of changes to the lowest. Another learned potential also ranked the lowest, with short anneals. DFT relaxed up to 4 of each count, and a lower one may exist.", "reaction": "SiH4(g) → SiH* + 1.5 H2(g)", "how_to_read": "A further copy's energy is the mean for those added since the row before. Structures have z from the clean slab's highest atom. Distances between copies leave out H. Only the last listed copy vibrates, with everything else still, and it needn't be a typical one.", "clean_face_in_rev-vdW-DF2": {"sides_Å": [[9.91, 0.0], [-4.96, 8.58]], "repeats_of_its_smallest_cell": 16, "work_function_eV": 5.21, "highest_atoms_Å": "Co 0.00 1.43 -1.94; Co -1.24 3.57 -1.94; Co -2.48 5.72 -1.94; Co -3.72 7.87 -1.94; Co 2.48 1.43 -1.94; Co 1.24 3.57 -1.94; Co 0.00 5.72 -1.94; Co -1.24 7.87 -1.94; Co 4.96 1.43 -1.94; Co 3.72 3.57 -1.94; Co 2.48 5.72 -1.94; Co 1.24 7.87 -1.94; Co 7.44 1.43 -1.94; Co 6.20 3.58 -1.94; Co 4.96 5.72 -1.94; Co 3.72 7.87 -1.94; Co 1.24 0.71 0.00; Co 0.00 2.86 0.00; Co -1.24 5.01 0.00; Co -2.48 7.15 0.00; Co 3.72 0.72 0.00; Co 2.47 2.86 0.00; Co 1.24 5.01 0.00; Co 0.00 7.15 0.00; Co 6.19 0.71 0.00; Co 4.95 2.86 0.00; Co 3.72 5.01 0.00; Co 2.48 7.15 0.00; Co 8.67 0.71 0.00; Co 7.43 2.86 0.00; Co 6.19 5.01 0.00; Co 4.95 7.15 0.00"}, "layers": [{"copies": 1, "per_nm²": 1.2, "each_further_copy_eV": {"rev-vdW-DF2": -0.99, "r²SCAN+rVV10": -0.73, "optB88-vdW": -0.88, "RPBE": -0.52, "range": "0.47 eV, 60% of their mean size (0.26 eV without RPBE)", "signs": "agree"}, "in_rev-vdW-DF2": {"copies_by_their_bonds": {"Si to 3 Co": 1}, "bonds_to_the_slab_Å": {"Si–Co": "2.23"}, "mean_bader_charge_e": 0.34, "work_function_eV": 5.0, "moment_of_the_cell_μB": {"clean": 106.89, "with_it": 105.28}, "largest_move_of_a_slab_atom_Å": 0.07, "the_last_copy's_wavenumbers_cm-1": "165 166 368 440 444 2089", "structure_Å": "Si 2.48 1.43 1.66; H 2.47 1.43 3.17"}}, {"copies": 4, "per_nm²": 4.7, "each_further_copy_eV": {"rev-vdW-DF2": -1.28, "r²SCAN+rVV10": -1.16, "optB88-vdW": -1.13, "RPBE": -0.76, "range": "0.52 eV, 48% of their mean size (0.15 eV without RPBE)", "signs": "agree"}, "mean_of_all_copies_eV": {"rev-vdW-DF2": -1.21, "r²SCAN+rVV10": -1.05, "optB88-vdW": -1.07, "RPBE": -0.7}, "in_rev-vdW-DF2": {"copies_by_their_bonds": {"Si to 3 Co": 4}, "bonds_to_the_slab_Å": {"Si–Co": "2.22 to 2.23"}, "to_the_nearest_other_copy_Å": "2.95", "mean_bader_charge_e": 0.36, "work_function_eV": 4.57, "moment_of_the_cell_μB": {"clean": 106.89, "with_it": 100.26}, "largest_move_of_a_slab_atom_Å": 0.09, "the_last_copy's_wavenumbers_cm-1": "205 212 374 465 522 2087", "structure_Å": "Si 4.88 4.34 1.71; H 4.83 4.37 3.20; Si 5.03 1.39 1.69; H 5.10 1.35 3.19; Si -2.55 8.63 1.71; H -2.61 8.66 3.20; Si -2.40 5.68 1.69; H -2.33 5.64 3.19"}}, {"copies": 6, "per_nm²": 7.1, "each_further_copy_eV": {"rev-vdW-DF2": -1.26, "r²SCAN+rVV10": -1.19, "optB88-vdW": -1.1, "RPBE": -0.72, "range": "0.54 eV, 51% of their mean size (0.16 eV without RPBE)", "signs": "agree"}, "mean_of_all_copies_eV": {"rev-vdW-DF2": -1.22, "r²SCAN+rVV10": -1.1, "optB88-vdW": -1.08, "RPBE": -0.71}, "in_rev-vdW-DF2": {"copies_by_their_bonds": {"Si to 3 Co": 6}, "bonds_to_the_slab_Å": {"Si–Co": "2.21 to 2.23"}, "to_the_nearest_other_copy_Å": "2.90 to 2.91", "contacts_of_bonding_length_between_copies": {"Si–Si": 6}, "mean_bader_charge_e": 0.35, "work_function_eV": 4.39, "moment_of_the_cell_μB": {"clean": 106.89, "with_it": 97.55}, "largest_move_of_a_slab_atom_Å": 0.09, "the_last_copy's_wavenumbers_cm-1": "204 217 373 462 524 2083", "structure_Å": "Si 2.49 5.70 1.71; H 2.48 5.70 3.21; Si 0.08 1.39 1.68; H 0.20 1.34 3.18; Si -0.07 4.32 1.70; H -0.18 4.36 3.19; Si 5.04 4.32 1.70; H 5.15 4.36 3.19; Si 2.48 8.60 1.72; H 2.49 8.60 3.22; Si 4.89 1.39 1.68; H 4.77 1.34 3.18"}}, {"copies": 8, "per_nm²": 9.4, "each_further_copy_eV": {"rev-vdW-DF2": -1.47, "r²SCAN+rVV10": -1.48, "optB88-vdW": -1.26, "RPBE": -0.97, "range": "0.51 eV, 39% of their mean size (0.22 eV without RPBE)", "signs": "agree"}, "mean_of_all_copies_eV": {"rev-vdW-DF2": -1.29, "r²SCAN+rVV10": -1.19, "optB88-vdW": -1.12, "RPBE": -0.77}, "in_rev-vdW-DF2": {"copies_by_their_bonds": {"Si to 3 Co": 8}, "bonds_to_the_slab_Å": {"Si–Co": "2.22"}, "to_the_nearest_other_copy_Å": "2.86", "contacts_of_bonding_length_between_copies": {"Si–Si": 12}, "mean_bader_charge_e": 0.33, "work_function_eV": 4.29, "moment_of_the_cell_μB": {"clean": 106.89, "with_it": 96.25}, "largest_move_of_a_slab_atom_Å": 0.04, "the_last_copy's_wavenumbers_cm-1": "233 234 367 525 526 2081", "structure_Å": "Si 2.48 5.72 1.70; H 2.47 5.73 3.20; Si 0.00 1.43 1.70; H 0.00 1.43 3.20; Si 7.44 8.58 1.71; H 7.44 8.58 3.21; Si 0.00 4.29 1.71; H 0.01 4.29 3.21; Si -2.47 5.72 1.70; H -2.48 5.72 3.20; Si 4.96 4.29 1.71; H 4.96 4.29 3.21; Si 2.48 8.58 1.71; H 2.49 8.58 3.21; Si 4.96 1.43 1.70; H 4.95 1.43 3.20"}}, {"copies": 9, "per_nm²": 10.6, "each_further_copy_eV": {"rev-vdW-DF2": -0.07, "r²SCAN+rVV10": 0.24, "optB88-vdW": 0.13, "RPBE": 0.52, "range": "0.59 eV, 246% of their mean size (0.31 eV without RPBE)", "signs": "differ"}, "mean_of_all_copies_eV": {"rev-vdW-DF2": -1.15, "r²SCAN+rVV10": -1.03, "optB88-vdW": -0.98, "RPBE": -0.63}, "in_rev-vdW-DF2": {"copies_by_their_bonds": {"Si to 3 Co": 9}, "bonds_to_the_slab_Å": {"Si–Co": "2.20 to 2.31"}, "to_the_nearest_other_copy_Å": "2.55 to 2.81", "contacts_of_bonding_length_between_copies": {"Si–Si": 14}, "mean_bader_charge_e": 0.3, "work_function_eV": 4.31, "moment_of_the_cell_μB": {"clean": 106.89, "with_it": 95.35}, "largest_move_of_a_slab_atom_Å": 0.26, "the_last_copy's_wavenumbers_cm-1": "206 278 347 475 551 2065", "structure_Å": "Si 2.50 5.71 1.66; H 2.50 5.71 3.16; Si -0.29 1.60 1.73; H -0.35 1.63 3.23; Si 6.14 7.72 1.80; H 5.88 7.71 3.29; Si 0.07 4.32 1.68; H 0.13 4.33 3.18; Si 2.58 1.55 1.80; H 2.46 1.78 3.29; Si -2.41 5.56 1.74; H -2.36 5.37 3.23; Si 4.94 4.30 1.71; H 4.90 4.33 3.21; Si 2.49 8.51 1.68; H 2.51 8.45 3.18; Si 5.13 1.45 1.74; H 5.32 1.51 3.23"}}, {"copies": 10, "per_nm²": 11.8, "each_further_copy_eV": {"rev-vdW-DF2": -0.56, "r²SCAN+rVV10": -0.59, "optB88-vdW": -0.32, "RPBE": -0.09, "range": "0.50 eV, 128% of their mean size (0.27 eV without RPBE)", "signs": "agree"}, "mean_of_all_copies_eV": {"rev-vdW-DF2": -1.09, "r²SCAN+rVV10": -0.99, "optB88-vdW": -0.92, "RPBE": -0.58}, "in_rev-vdW-DF2": {"copies_by_their_bonds": {"Si to 3 Co": 10}, "bonds_to_the_slab_Å": {"Si–Co": "2.20 to 2.35"}, "to_the_nearest_other_copy_Å": "2.53 to 2.78", "contacts_of_bonding_length_between_copies": {"Si–Si": 18}, "mean_bader_charge_e": 0.27, "work_function_eV": 4.27, "moment_of_the_cell_μB": {"clean": 106.89, "with_it": 95.67}, "largest_move_of_a_slab_atom_Å": 0.21, "the_last_copy's_wavenumbers_cm-1": "179 269 326 446 525 2070", "structure_Å": "Si 5.30 1.62 1.73; H 5.34 1.65 3.23; Si -2.47 5.33 1.73; H -2.48 5.29 3.23; Si 2.47 5.73 1.65; H 2.47 5.73 3.15; Si -1.21 7.85 1.90; H -0.64 7.53 3.25; Si -0.35 1.63 1.73; H -0.40 1.66 3.23; Si 0.07 4.33 1.68; H 0.13 4.36 3.18; Si 4.89 4.33 1.68; H 4.84 4.36 3.18; Si 2.48 8.51 1.68; H 2.49 8.44 3.18; Si 2.48 1.46 1.90; H 2.47 2.12 3.25; Si 6.17 7.86 1.90; H 5.60 7.53 3.25"}}, {"copies": 12, "per_nm²": 14.1, "each_further_copy_eV": {"rev-vdW-DF2": -0.3, "r²SCAN+rVV10": -0.49, "optB88-vdW": -0.05, "RPBE": 0.15, "range": "0.64 eV, 259% of their mean size (0.44 eV without RPBE)", "signs": "differ, but only by RPBE's"}, "mean_of_all_copies_eV": {"rev-vdW-DF2": -0.96, "r²SCAN+rVV10": -0.91, "optB88-vdW": -0.77, "RPBE": -0.45}, "in_rev-vdW-DF2": {"copies_by_their_bonds": {"Si to 3 Co": 12}, "bonds_to_the_slab_Å": {"Si–Co": "2.24 to 2.30"}, "to_the_nearest_other_copy_Å": "2.45 to 2.54", "contacts_of_bonding_length_between_copies": {"Si–Si": 27}, "mean_bader_charge_e": 0.23, "work_function_eV": 4.39, "moment_of_the_cell_μB": {"clean": 106.89, "with_it": 97.11}, "largest_move_of_a_slab_atom_Å": 0.25, "the_last_copy's_wavenumbers_cm-1": "236 301 321 537 542 2062", "structure_Å": "Si 3.71 3.78 1.84; H 3.72 3.56 3.33; Si 2.30 1.33 1.84; H 2.49 1.44 3.33; Si 0.18 0.10 1.85; H 0.00 0.00 3.34; Si 3.72 6.23 1.85; H 3.72 6.44 3.34; Si -1.24 7.56 1.77; H -1.24 7.67 3.27; Si 6.46 3.73 1.77; H 6.37 3.68 3.27; Si 7.26 0.10 1.85; H 7.44 0.00 3.34; Si -3.43 6.27 1.78; H -3.51 6.32 3.28; Si 5.13 1.33 1.84; H 4.94 1.44 3.32; Si -1.24 2.47 1.78; H -1.24 2.37 3.28; Si 0.97 3.73 1.77; H 1.05 3.68 3.27; Si 0.96 6.27 1.78; H 1.04 6.33 3.28"}}, {"copies": 13, "per_nm²": 15.3, "each_further_copy_eV": {"rev-vdW-DF2": 0.45, "r²SCAN+rVV10": 0.95, "optB88-vdW": 0.62, "RPBE": 0.95, "range": "0.50 eV, 67% of their mean size (0.50 eV without RPBE)", "signs": "agree"}, "mean_of_all_copies_eV": {"rev-vdW-DF2": -0.85, "r²SCAN+rVV10": -0.76, "optB88-vdW": -0.67, "RPBE": -0.35}, "in_rev-vdW-DF2": {"copies_by_their_bonds": {"Si to 3 Co": 12, "no bond to the slab": 1}, "bonds_to_the_slab_Å": {"Si–Co": "2.22 to 2.74"}, "to_the_nearest_other_copy_Å": "2.43 to 2.54", "contacts_of_bonding_length_between_copies": {"Si–Si": 27}, "mean_bader_charge_e": 0.21, "work_function_eV": 4.44, "moment_of_the_cell_μB": {"clean": 106.89, "with_it": 94.88}, "largest_move_of_a_slab_atom_Å": 0.19, "the_last_copy_is_bonded": "no bond to the slab", "the_last_copy's_wavenumbers_cm-1": "243 248 255 502 510 2057", "structure_Å": "Si 3.72 3.77 1.76; H 3.71 3.64 3.26; Si 2.31 1.34 1.76; H 2.42 1.41 3.26; Si 0.13 0.05 1.74; H 0.06 0.01 3.24; Si 3.73 6.30 1.74; H 3.74 6.38 3.24; Si -1.23 7.58 1.83; H -1.24 7.94 3.30; Si 6.45 3.71 1.83; H 6.14 3.54 3.30; Si 7.32 0.07 1.75; H 7.40 0.02 3.24; Si -3.17 6.12 1.95; H -3.83 6.50 3.24; Si 5.13 1.33 1.77; H 5.00 1.40 3.26; Si -1.24 2.72 1.93; H -1.22 1.98 3.24; Si 0.98 3.73 1.83; H 1.31 3.54 3.30; Si 0.74 6.15 1.93; H 1.39 6.51 3.24; Si -1.22 5.00 2.94; H -1.20 4.99 4.44"}}, {"copies": 14, "per_nm²": 16.5, "each_further_copy_eV": {"rev-vdW-DF2": 3.13, "r²SCAN+rVV10": 2.75, "optB88-vdW": 3.68, "RPBE": 3.66, "range": "0.93 eV, 28% of their mean size (0.93 eV without RPBE)", "signs": "agree"}, "mean_of_all_copies_eV": {"rev-vdW-DF2": -0.57, "r²SCAN+rVV10": -0.51, "optB88-vdW": -0.36, "RPBE": -0.06}, "in_rev-vdW-DF2": {"copies_by_their_bonds": {"Si to 3 Co": 14}, "bonds_to_the_slab_Å": {"Si–Co": "2.21 to 2.35"}, "to_the_nearest_other_copy_Å": "2.32 to 2.50", "contacts_of_bonding_length_between_copies": {"Si–Si": 36}, "mean_bader_charge_e": 0.18, "work_function_eV": 4.28, "moment_of_the_cell_μB": {"clean": 106.89, "with_it": 96.37}, "largest_move_of_a_slab_atom_Å": 0.15, "the_last_copy's_wavenumbers_cm-1": "295 309 347 542 658 2088", "structure_Å": "Si -0.11 1.41 1.86; H 0.02 1.55 3.35; Si 6.20 2.15 1.67; H 6.20 2.14 3.18; Si -2.55 5.65 1.86; H -2.37 5.67 3.36; Si -1.22 7.97 1.86; H -1.14 7.80 3.36; Si -1.55 3.40 1.76; H -1.42 3.48 3.26; Si -0.01 5.73 1.81; H 0.00 5.72 3.30; Si 2.59 1.40 1.87; H 2.46 1.55 3.36; Si 4.03 3.40 1.76; H 3.90 3.47 3.26; Si 1.24 8.22 1.76; H 1.23 8.07 3.26; Si 2.48 5.73 1.80; H 2.49 5.72 3.30; Si 5.04 5.64 1.87; H 4.84 5.68 3.36; Si 3.68 7.98 1.86; H 3.63 7.79 3.35; Si -3.71 7.87 1.89; H -3.73 7.88 3.40; Si 1.23 3.57 1.80; H 1.25 3.57 3.30"}}, {"copies": 16, "per_nm²": 18.8, "each_further_copy_eV": {"rev-vdW-DF2": 2.12, "r²SCAN+rVV10": 1.81, "optB88-vdW": 2.53, "RPBE": 2.54, "range": "0.73 eV, 32% of their mean size (0.72 eV without RPBE)", "signs": "agree"}, "mean_of_all_copies_eV": {"rev-vdW-DF2": -0.23, "r²SCAN+rVV10": -0.22, "optB88-vdW": 0.01, "RPBE": 0.26}, "in_rev-vdW-DF2": {"copies_by_their_bonds": {"Si to 3 Co": 16}, "bonds_to_the_slab_Å": {"Si–Co": "2.30 to 2.31"}, "to_the_nearest_other_copy_Å": "2.48", "contacts_of_bonding_length_between_copies": {"Si–Si": 48}, "mean_bader_charge_e": 0.13, "work_function_eV": 4.35, "moment_of_the_cell_μB": {"clean": 106.89, "with_it": 95.19}, "largest_move_of_a_slab_atom_Å": 0.03, "the_last_copy's_wavenumbers_cm-1": "246 332 332 603 609 2017", "structure_Å": "Si -1.24 7.87 1.84; H -1.23 7.87 3.34; Si 2.48 5.72 1.84; H 2.48 5.72 3.34; Si -3.72 3.58 1.84; H -3.71 3.57 3.34; Si 0.00 1.43 1.84; H 0.01 1.43 3.34; Si -2.47 1.43 1.84; H -2.47 1.43 3.34; Si 1.24 -0.72 1.84; H 1.25 -0.72 3.34; Si 0.00 5.72 1.84; H 0.01 5.72 3.34; Si 3.72 3.57 1.84; H 3.72 3.57 3.34; Si 6.20 -0.72 1.84; H 6.20 -0.72 3.34; Si 4.96 5.72 1.84; H 4.96 5.72 3.34; Si -1.24 3.58 1.84; H -1.23 3.58 3.34; Si 2.48 1.43 1.84; H 2.48 1.43 3.34; Si 8.68 -0.72 1.84; H 8.68 -0.72 3.34; Si -2.48 5.72 1.84; H -2.47 5.72 3.34; Si 1.24 3.58 1.84; H 1.25 3.57 3.34; Si 4.96 1.43 1.84; H 4.96 1.43 3.34"}}], "denser_layers": "With 17 copies PET-MAD's relaxations left no such layer: a copy broke up (32 starts). DFT didn't try that count. So the last row is where the search ended, and a real layer may saturate before or after it.", "unevenness": "In rev-vdW-DF2 these counts lie above patches of a thinner and a denser layer: 4 (0.32 eV a cell), 6 (0.37 eV a cell), 9 (0.25 eV a cell), 14 (0.68 eV a cell). Either the copies gather into islands, or the cell or the search missed a lower arrangement.", "whether_the_methods_agree_on_further_copies": {"margin_eV": 0.05, "on_each_member's_sign": {"agree": 8, "disagree": 2}, "on_each_pair's_order": {"agree": 44, "disagree": 0, "too_close_to_tell": 1}}, "doubts": ["Some of these results are doubtful; see the notes after them."], "notes_on_the_results": {"doubts": ["The layer of 4 changes the cell's moment by -6.6 μB in rev-vdW-DF2, but by -2.0 in r²SCAN+rVV10, so their magnetic states may differ.", "The layer of 6 changes the cell's moment by -9.3 μB in rev-vdW-DF2, but by -3.1 in r²SCAN+rVV10, so their magnetic states may differ.", "The layer of 8 changes the cell's moment by -10.6 μB in rev-vdW-DF2, but by -3.8 in r²SCAN+rVV10, so their magnetic states may differ.", "The layer of 9 changes the cell's moment by -11.5 μB in rev-vdW-DF2, but by -5.1 in r²SCAN+rVV10, so their magnetic states may differ.", "The layer of 10 changes the cell's moment by -11.2 μB in rev-vdW-DF2, but by -5.5 in r²SCAN+rVV10, so their magnetic states may differ.", "The layer of 12 changes the cell's moment by -9.8 μB in rev-vdW-DF2, but by -5.5 in r²SCAN+rVV10, so their magnetic states may differ.", "The layer of 13 changes the cell's moment by -12.0 μB in rev-vdW-DF2, but by -6.7 in r²SCAN+rVV10, so their magnetic states may differ.", "The layer of 14 changes the cell's moment by -10.5 μB in rev-vdW-DF2, but by -6.7 in r²SCAN+rVV10, so their magnetic states may differ.", "The layer of 16 changes the cell's moment by -11.7 μB in rev-vdW-DF2, but by -6.0 in r²SCAN+rVV10, so their magnetic states may differ."]}, "run_times": ["a search for a fragment's layers with the learned potential PET-MAD (104 atoms): 2,045 s on 16 vCPUs (Intel Xeon).", "anneals by molecular dynamics, and relaxations with a learned potential, and not DFT, 10 runs (66 to 96 atoms): 85 to 164 s each on one shared H100.", "relaxations with a learned potential, and not DFT, 10 runs (66 to 96 atoms): 1 to 3 s each on one shared H100.", "rev-vdW-DF2 relaxation of a slab in our DFT code, 34 runs (64 to 96 atoms): 78 to 555 s each on 16 vCPUs (AMD EPYC, Intel Xeon).", "rev-vdW-DF2 single point on a slab in our DFT code, with a search for lower electronic states, 12 runs (64 to 96 atoms): 129 to 409 s each on 16 vCPUs (AMD EPYC, Intel Xeon).", "r²SCAN+rVV10 single point on a slab in our DFT code, with a search for lower electronic states, 11 runs (64 to 96 atoms): 241 to 990 s each on 16 vCPUs (AMD EPYC, Intel Xeon).", "optB88-vdW single point on a slab in our DFT code, with a search for lower electronic states, 11 runs (64 to 96 atoms): 142 to 513 s each on 16 vCPUs (AMD EPYC, Intel Xeon).", "RPBE single point on a slab in our DFT code, with a search for lower electronic states, 11 runs (64 to 96 atoms): 116 to 277 s each on 16 vCPUs (AMD EPYC, Intel Xeon).", "rev-vdW-DF2 force constants of an adsorbate by finite differences in our DFT code, 10 runs (66 to 96 atoms): 200 to 873 s each on 16 vCPUs (AMD EPYC, Intel Xeon)."]}